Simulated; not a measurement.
{"material": "amorphous Ge₄₆Se₅₄", "nominal_atomic_percent": {"Ge": 46.0, "Se": 54.0}, "how_its_cells_were_made": "A learned potential (a NEP) cooled 6 melts of about 100 atoms (starting temperature 1200 K) at 0.7 K/ps, under 0.3 GPa, and another, PET-MAD, annealed them. VASP, in r²SCAN+rVV10 without spin, then relaxed each glass's atoms and volume at 0 K. The melts were cooled under a load, which was chosen to bring six trial glasses near their measured densities. So fast a quench leaves more disorder than a real glass has, and the composition may really crystallise or unmix.", "cell": "Number 3 of 6. One cell's values scatter about the glass's.", "atoms_in_the_cell": {"Ge": 46, "Se": 54}, "structure": {"method": "A learned potential's quench, last relaxed in r²SCAN+rVV10 by our DFT code.", "cubic_cell_side_angstrom": 13.992, "positions_angstrom": {"Ge": [[8.73, 3.62, 11.5], [1.82, 13.28, 11.72], [10.1, 1.92, 5.18], [11.42, 6.36, 4.27], [0.75, 9.75, 11.42], [12.66, 2.9, 4.51], [6.65, 8.22, 0.29], [5.46, 12.86, 5.37], [8.34, 10.07, 0.76], [10.38, 0.41, 7.26], [8.17, 4.71, 6.26], [11.93, 8.4, 3.01], [9.54, 5.25, 9.81], [6.84, 7.64, 7.7], [8.8, 4.11, 2.32], [4.05, 5.6, 1.59], [13.35, 12.92, 5.53], [0.13, 9.45, 0.46], [10.19, 11.14, 9.0], [3.67, 8.43, 5.75], [2.01, 2.89, 13.98], [12.0, 13.3, 3.39], [1.05, 5.89, 5.31], [13.85, 9.4, 4.16], [3.1, 12.68, 6.21], [9.93, 0.71, 9.8], [4.99, 1.21, 7.8], [7.77, 6.98, 9.89], [12.81, 3.76, 9.96], [6.93, 5.96, 13.27], [9.17, 6.59, 5.12], [12.9, 8.43, 8.07], [7.94, 9.0, 11.27], [6.54, 2.17, 11.59], [1.51, 5.5, 11.54], [13.76, 10.54, 6.44], [11.71, 11.58, 1.49], [8.71, 12.23, 11.9], [5.66, 7.28, 4.03], [1.83, 2.1, 6.36], [9.72, 1.42, 1.45], [13.69, 1.98, 13.29], [6.38, 12.5, 2.46], [2.45, 2.44, 9.98], [3.44, 13.73, 0.38], [7.61, 12.95, 0.3]], "Se": [[12.68, 7.62, 0.92], [5.69, 2.89, 9.28], [9.18, 5.15, 13.36], [11.37, 4.5, 2.79], [7.87, 10.81, 9.65], [5.71, 0.46, 3.65], [0.73, 10.77, 2.4], [6.67, 13.59, 7.27], [10.18, 13.18, 0.21], [1.32, 7.55, 3.62], [1.82, 5.17, 0.88], [7.39, 1.37, 0.73], [6.02, 5.8, 11.05], [1.55, 13.83, 4.74], [6.03, 5.57, 6.82], [5.76, 4.33, 0.55], [1.18, 13.01, 13.98], [7.84, 2.95, 4.7], [1.32, 3.72, 4.31], [12.78, 5.82, 6.14], [3.47, 1.78, 1.57], [1.8, 11.48, 10.2], [7.68, 0.19, 10.5], [3.25, 3.64, 12.03], [12.82, 0.62, 7.18], [11.74, 6.06, 9.9], [11.09, 12.71, 10.57], [13.34, 4.31, 12.4], [6.45, 10.96, 4.35], [0.73, 8.12, 9.73], [4.36, 5.22, 3.87], [2.04, 8.82, 13.2], [3.03, 13.87, 8.3], [8.65, 8.53, 6.34], [4.61, 7.99, 1.64], [2.23, 10.49, 6.76], [9.69, 9.25, 12.85], [12.96, 10.65, 12.74], [9.52, 3.72, 7.91], [2.44, 6.71, 7.03], [1.17, 4.46, 9.17], [10.09, 9.99, 2.77], [5.88, 9.5, 12.35], [10.08, 11.99, 6.81], [4.23, 2.46, 5.95], [9.64, 13.98, 3.71], [11.21, 9.2, 9.7], [4.32, 11.79, 1.36], [10.68, 2.17, 11.54], [13.1, 1.28, 2.63], [8.08, 6.5, 2.99], [4.08, 13.96, 12.05], [5.03, 9.09, 7.79], [0.43, 1.09, 10.97]]}}, "density": {"method": "The volume that VASP's r²SCAN+rVV10 gave after the learned potential's quench.", "known_error": "It was about 4% under the measured density in 32 chalcogenide glasses and films.", "g_per_cm3": 4.61}, "thermal_conductivity": {"method": "Calculated by the harmonic theory of Allen and Feldman, in r²SCAN+rVV10 without spin, by our plane-wave PAW DFT code. That relaxed the cell's atoms again at its volume, to 0.003 eV/Å, and found its force constants by perturbation theory, at 300 eV and Γ. They were interpolated to 4×4×4 wavevectors, with the long-ranged forces of the Born charges. A mode's diffusivity sums its couplings to the others by the heat flux, and we gave that sum's delta function a Gaussian's standard deviation of 0.42 meV, which is four spacings of the lower half of the modes. The modes have Bose–Einstein statistics, and the structure is frozen at every temperature. Anharmonicity, the long free paths of sound waves, any electrons' heat and a film's interfaces are left out.", "known_error": "It usually reads low, and it failed its check on changes. For about 35 chalcogenide glasses and films at room temperature, it gave a median of about 0.75 of the measured value, and 0.6 to 1.15 for eight in ten. Most bulk selenides read about 0.7, as did Ge₂Sb₂Te₅, the best-measured film, while one laboratory's films and two Te-rich glasses mostly read high. It followed the changes among bulk Ge–Ga–Se glasses, but among like tellurides it did worse than assuming none. Other temperatures are unchecked, and many such glasses soften or crystallise below 600 K.", "at_300_k_w_per_m_k": 0.191, "along_x_y_and_z_at_300_k_w_per_m_k": [0.17, 0.205, 0.197], "by_temperature_w_per_m_k": {"100 K": 0.17, "150 K": 0.181, "200 K": 0.187, "250 K": 0.189, "300 K": 0.191, "400 K": 0.192, "500 K": 0.193, "600 K": 0.193}}, "dielectric_response": {"method": "Perturbation theory in r²SCAN+rVV10 by our DFT code, on one shifted k-point, with the ions' part from the harmonic modes at Γ. One soft mode can dominate that part in a cell.", "known_error": "These weren't checked against measurements, and defect levels in a quenched cell's gap can inflate them. In 99 chalcogenide cells the electronic constant was a median 6% above that of a method in VASP, and the static one 9%. In this cell, the program warned that the k-points may be too few for this response.", "electronic_dielectric_constant": 9.78, "static_dielectric_constant": 17.6, "mean_born_charges_e": {"Ge": 2.05, "Se": -1.74}}, "run_times": ["r²SCAN+rVV10 relaxation, perturbation theory with a field and Allen–Feldman sums in our DFT code (100 atoms): 1,041 s on 16 vCPUs (AMD EPYC)."]}